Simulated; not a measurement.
{"formula": "Y6PdSb2", "space_group": "P-62m", "property": "Mössbauer parameters", "of": {"nucleus": "121Sb"}, "method": {"name": "r²SCAN+rVV10", "program": "dft", "known_error": "In our tests its isomer shifts missed 16 measured ones by 0.5 mm/s on average, and its quadrupole couplings missed 83 measured ones of various elements, three of them Sb's, by 10% in the median."}, "notes": ["The parameters are for atoms at rest. Velocities are for the γ ray of 37.13 keV. The coupling is eQVzz, for the ground level's tabulated quadrupole moment Q of −543 mb (Stone, IAEA, INDC(NDS)-0833, 2021).", "The hyperfine field rests on the calculated magnetic order, leaves out its orbital and dipolar parts, and isn't given as a value. At Sb in Pd₂MnSb it was 15% too large (Phys. Rev. C 13, OSTI 7362589).", "The isomer shift is against InSb, from the density at the nucleus by a straight line that is fitted to the measured shifts of 16 sites. In our tests that line put InSb itself at +0.47 mm/s, and not at zero. How well it ranks similar crystals hasn't been tested.", "Spin–orbit coupling is left out, which can move the gradients at and beside Sb. In our tests it moved some heavy elements' by next to nothing, and Bi's in Bi₂Se₃ by over half.", "The gradients are those of the magnetic state, whose order, uneven filling of the orbitals or slight distortion can give a site a gradient or an asymmetry that the structure's symmetry forbids.", "The remaining notes are on the crystal's structure and ground state.", "r²SCAN+rVV10 can give a metal moments that are too large, or that the real one lacks, and can choose the wrong order."], "structure": {"cell": {"a": 8.314, "c": 4.117}, "sites": [["Y", "3f", 0.4068, 0, 0], ["Y", "3g", 0.7558, 0, 0.5], ["Pd", "1a", 0, 0, 0], ["Sb", "2d", "1/3", "2/3", 0.5]], "relaxed_in": "r²SCAN+rVV10", "starting_structure": "a calculated one from the Alexandria database"}, "values": {"sites": {"Sb": {"isomer_shift_mm_per_s": 1.74, "quadrupole_coupling_mm_per_s": 1.41, "Vzz_1e21_V_per_m2": -3.22, "asymmetry": 0, "Vzz_axis": "along c", "contact_hyperfine_field_T": null}}}, "ground_state": {"method": "r²SCAN+rVV10", "program": "dft", "energy_above_hull_meV_per_atom": 0, "magnetic_order": "ferromagnetic"}, "notes_on_the_results": {"notes": ["At Sb the calculation gives a contact hyperfine field of +3.3 T, counted as positive along the crystal's net spin moment.", "By Löwdin's projections, Sb's valence shell holds 1.50 s and 3.93 p electrons, of which the p orbital along the axis of Vzz holds 1.32 electrons, and the two across it 1.30 each on average. These counts move charge from anions to cations, so they compare only between sites with like neighbours, and to about 0.03 electron. In our tests an imbalance of under 0.2 electron followed the gradient poorly. In a few test crystals an s electron was worth about −19 mm/s of shift, and a p electron +1."]}, "run_times": {"this_property": ["r²SCAN+rVV10 single point with electric field gradients, 2 runs (9 atoms, spin-polarised): 67 s (1,024 k-points) and 1.8 min (2,000 k-points) on 16 vCPUs (AMD EPYC).", "r²SCAN+rVV10 single point (9 atoms, 432 k-points, spin-polarised): 44 s on 16 vCPUs (AMD EPYC).", "Together these used 58 vCPU-minutes."]}}